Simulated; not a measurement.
{"defect": "interstitial O", "place": "0.6 Å into the Ge from interface 1, Ge(001) under GeO₂", "stack": "GeO₂ on Ge(001)", "series": ["interstitial O in a stack of GeO₂ on Ge(001), by its depth at interface 1, Ge(001) under GeO₂"], "model": "The clean cell has 193 atoms and is 11.4 × 11.4 Å in the plane. It repeats 18 Å of Ge and 11 Å of amorphous GeO₂, with no vacuum. In the plane the Ge has r²SCAN's lattice constant (a = 5.677 Å). The film is one small, fully bonded network of about 3.6 g/cm³, which stands in for the glass. The channel's atoms with one, two and three bonds to O number 4, 4 and 0 at interface 1, and 1, 4 and 3 at interface 2. The cell is one of 48 networks that were annealed by switching bonds under a model of springs, with six H atoms on chosen sorts of site. The learned potential PET-MAD relaxed the lowest, and r²SCAN chose among eight for a low energy, a clean gap, a small field in the channel and a usual density. The cell was aged until 47 anneals and pushes with PET-MAD proposed nothing that r²SCAN put 0.01 eV lower. r²SCAN then relaxed its atoms and its period. A real interface has many local structures, and this is only one.", "method": "Plane-wave PAW DFT in our DFT code, with waves that fade out about a cutoff of 510 eV and end at 561, the one k-point (¼, ¼, ¼) and 0.01 eV of Gaussian smearing. The meta-GGA r²SCAN and the screened hybrid HSE06 each relaxed all the atoms, at a fixed lattice. The learned potential PET-MAD, which knows no charge, relaxed 76 starts near this site and proposed 16 forms. Rough neutral single points, and then the relaxed states' orbitals, suggested which charges could be stable with the Fermi level between about -1.6 and 1.7 eV on HSE06's scale below. No charge past ±4 was tried, nor past ±2 in a cell that differs from the clean one only by an O atom or an added H. r²SCAN relaxed the likeliest forms, and some that were built by rule, with the charge +1, 0, −1 or −2. In each charge that it held, it also relaxed any new form among the lowest two that another learned potential found from those forms and 32 or more distortions. That search had two rounds, whose starts and forms are counted together, repeats included. The second had more and other distortions, and handed up to twice as many forms to r²SCAN. HSE06 relaxed the lowest of them and further starts, with the charge +1, 0, −1 or −2. Each charge's lowest state was then solved again, in every functional, with a free spin and a search for lower electronic states. A charge counts only if it stays at the defect. Its periodic images are removed by this study's own solution of Komsa and Pasquarello's model, with a Gaussian charge and a fitted dipole between layers of calculated permittivity, lined up at the far atoms. As a check, HSE06 relaxed each state again in a cell of twice the area, without that search. A layer's band edges are calculated apart, in the same functional on a k-mesh, and lined up by the potential at its inner atoms. They are the bulk material's, and lack a thin layer's confinement, though a monolayer's are those of the lone sheet. A crystal's have r²SCAN's shift from spin–orbit coupling, which nothing else has, and a glass's lie in the tails of its bands. No energy has vibrations or temperature.", "known_errors": "Against 10 measured levels of dangling bonds at Si and SiC under SiO₂, HSE06 was 0.58 eV off on average (28% of the gap). That failed our check, as it did no better between like cases than predicting no change. On Si its +1/0 levels were on average 0.31 eV too low (28%), and its 0/−1 levels 0.13 eV too high (12%). On SiC those of a C adatom over a second-layer C, which may not be the measured centre, were 2.01 eV too high (62%). Against 46 measured levels of main-group defects in bulk crystals, placed in the middle of such stacks' channels, HSE06 gave a value for 43, and was 0.13 eV off on average (7% of the gap). That missed our marks, but beat predicting no change between like cases. Against 24 measured levels of transition metals placed likewise, HSE06 was 0.18 eV off on average (13% of the gap). That passed our check. Against 9 measured levels in insulators, which are less surely assigned, HSE06 gave a value for 7, and was 0.54 eV off on average (8% of the insulator's calculated gap), mostly too low. That missed our marks, but beat predicting no change between like cases. Against 36 measured valence offsets at insulators, HSE06 was 0.73 eV off on average (36% of their size), mostly too low. That missed our marks, but beat predicting no change between like cases. HSE06's isotropic hyperfine couplings were a median of 22% from 9 measured ones. That missed our marks, but beat predicting no change between like cases. This stack's HSE06 barrier for holes from Ge into amorphous GeO₂, as a mean over its interfaces, is 0.64 eV (16%) under the median of 3 laboratories' measurements, which span 0.9 eV. A 4×4 k-mesh moved r²SCAN's formation energies of seven defects by up to 0.03 eV (about 1%) in a stack on Si that is 12 Å wide, and a Si vacancy's by 0.18 eV (about 5%) in one of 11 Å. The search for forms had one round unless the method says two, and it can miss a lower one, above all in a glass. After one round, a harder search put some charge over 0.1 eV lower in r²SCAN in 18 of 70 random defects, by 0.55 eV on average (19% of those formation energies) and up to 1.3. After two, a third round did so in 8 of 50 others, by 0.47 eV on average (23% of those formation energies) and up to 1.0. A state with fewer than two unpaired electrons had our DFT code's light search for lower electronic states, and its standard one lowered none of 180 such states. In 139 defects, VASP's r²SCAN levels on the same structures differed by 0.02 eV on average (0.8% of the first layer's HSE06 gap).", "notes": ["In HSE06's charge 0 the added atom has displaced one of the stack's own, which leaves O192 as the interstitial. ", "The defect may have further levels in its own layer's wider gap, since a charge whose orbital lies in the bands of Ge can't be kept on it here.", "At a level outside the gap of Ge, one of the two charges would in time give its carrier to those bands. It stays at the defect here, since this thin cell's gap is wider or its own atoms hold it."], "conventions": "Edges, levels and orbitals count from each functional's own valence edge of Ge, where that layer comes nearest to the defect. A formation energy has the Fermi level there, and exchanges atoms with O₂ molecules. Atoms keep their numbers in the clean stack. The near atoms' places count from the defect's centre, with z across the layers. Each is at its periodic image nearest that, so a bond may cross the cell's edge. An IAO charge is an atom's charge in our DFT code's intrinsic atomic orbitals. A distortion includes any shift of whole layers against each other, which so small a cell can exaggerate.", "band_edges_eV": {"HSE06": {"Ge": {"valence": 0.0, "conduction": 0.67}, "amorphous GeO₂": {"valence": -3.54, "conduction": 1.65}}, "HISS": {"Ge": {"valence": 0.0, "conduction": 0.93}, "amorphous GeO₂": {"valence": -4.04, "conduction": 2.25}}, "TASK": {"Ge": {"valence": 0.0, "conduction": 0.73}, "amorphous GeO₂": {"valence": -3.12, "conduction": 2.12}}, "r²SCAN": {"Ge": {"valence": 0.0, "conduction": 0.26}, "amorphous GeO₂": {"valence": -2.86, "conduction": 1.08}}, "G₀W₀ from HSE06, in the bulk crystal, on HSE06's scale, with no like correction to the defect's levels": {"known_error": "G₀W₀'s edges aren't shown to be better than the hybrids'.", "Ge": {"valence": -0.51, "conduction": 0.27}}}, "lowest held charges as the Fermi level rises through the gap of Ge": {"HSE06": ["0"], "HISS": ["0"], "TASK": ["0"], "r²SCAN": ["0"]}, "charge_transition_levels": [{"charges": "0/−2", "eV": {"HSE06": 1.08, "HISS": 1.39, "TASK": 0.99, "r²SCAN": 0.81}, "against Ge": {"over the conduction edge": ["HSE06", "HISS", "TASK", "r²SCAN"]}, "in_HSE06": {"both_charges_can_be_the_lowest": true, "note": "The two charges differ in their bonds, so the distortion and any relaxation energy include that rebonding, which may have a barrier.", "from the edges of Ge, eV": {"over_valence": 1.08, "under_conduction": -0.41}, "from the edges of amorphous GeO₂, eV": {"over_valence": 4.61, "under_conduction": 0.57}, "eV in a cell of twice the area": 1.1}}], "charge_states": [{"charge": "0", "formation_energy_eV": {"HSE06": -2.3, "HISS": -2.56, "r²SCAN": -2.49}, "in_HSE06": {"net_spin_moment_mu_B": 0, "atoms": [{"atom": "O194", "bonds_angstrom": {"Ge131": 1.743, "Ge89": 1.769}, "bond_angles_degrees": [120.4], "iao_charge": -0.81}, {"atom": "Ge89", "bonds_angstrom": {"O192": 1.769, "O194": 1.769, "Ge86": 2.407, "Ge83": 2.442}, "bond_angles_degrees": [94.5, 98.3, 105.1, 112.4, 116.0, 127.9], "iao_charge": 0.91, "iao_charge_in_the_clean_stack": 0.46}, {"atom": "Ge96", "bonds_angstrom": {"O150": 1.765, "O192": 1.77, "Ge87": 2.406, "Ge88": 2.413}, "bond_angles_degrees": [95.2, 101.1, 103.9, 113.3, 119.8, 121.0], "iao_charge": 0.89, "iao_charge_in_the_clean_stack": 0.45}, {"atom": "Ge131", "bonds_angstrom": {"O188": 1.718, "O194": 1.743, "O141": 1.745, "O146": 1.762}, "bond_angles_degrees": [102.0, 104.3, 107.5, 109.8, 112.9, 119.4], "iao_charge": 1.65, "iao_charge_in_the_clean_stack": 1.65}, {"atom": "O192", "bonds_angstrom": {"Ge89": 1.769, "Ge96": 1.77}, "bond_angles_degrees": [143.3], "iao_charge": -0.85, "iao_charge_in_the_clean_stack": -0.8}], "new_bonds_angstrom": {"Ge89–O194": 1.77, "Ge96–O192": 1.77, "Ge131–O194": 1.74}, "broken_bonds_angstrom": {"Ge89–Ge96": 3.36, "Ge131–O192": 3.03}, "largest_move_of_a_host_atom_angstrom": {"within 5 Å": 2.24, "beyond": 0.19}, "included_correction_for_periodic_images_eV": 0.0, "near_atoms_angstrom": {"O194": [0.0, 0.0, 0.0], "Ge131": [-0.11, -0.99, 1.43], "Ge89": [-0.02, -0.75, -1.6], "O192": [-1.0, -2.17, -1.21], "O188": [0.34, 0.12, 2.67], "O141": [1.19, -2.14, 1.26], "O146": [-1.61, -1.83, 1.79], "O182": [-2.77, 1.64, -0.04], "O158": [2.68, 1.97, 0.03], "Ge86": [-1.19, 0.82, -3.01], "Ge94": [-2.31, 2.41, -1.57], "Ge83": [1.76, -2.03, -2.68], "O165": [-1.15, 3.6, -1.04], "O148": [1.27, 3.25, 2.1], "Ge115": [2.77, 2.48, 1.69], "Ge127": [-2.97, 2.49, 1.47], "Ge122": [-2.09, -3.42, 1.23], "Ge96": [-2.31, -3.19, -1.81], "O150": [-3.05, -3.44, -0.23], "Ge87": [-3.97, -1.98, -3.06], "Ge88": [-1.06, -4.96, -2.88]}}, "change of HSE06's formation energy in a cell of twice the area, eV": -0.04, "higher_forms_without_the_electronic_search": {"r²SCAN": [{"eV_higher": 0.3, "net_spin_moment_mu_B": 0, "new_bonds_angstrom": {"Ge92–O194": 1.75, "Ge97–O194": 1.75}, "broken_bonds_angstrom": {"Ge92–Ge97": 3.36}}]}}, {"charge": "−2", "formation_energy_eV": {"HSE06": -0.14, "HISS": 0.22, "r²SCAN": -0.88}, "in_HSE06": {"net_spin_moment_mu_B": 0, "atoms": [{"atom": "O194", "bonds_angstrom": {"Ge97": 1.71, "Ge92": 1.801}, "bond_angles_degrees": [160.8], "iao_charge": -0.84}, {"atom": "Ge92", "bonds_angstrom": {"O194": 1.801, "O145": 1.906, "Ge84": 2.677, "Ge83": 2.702}, "bond_angles_degrees": [75.6, 82.3, 91.0, 92.0, 137.5, 139.3], "iao_charge": 0.63, "iao_charge_in_the_clean_stack": 0.45}, {"atom": "Ge97", "bonds_angstrom": {"O194": 1.71, "O134": 1.771, "O183": 1.772, "Ge93": 2.418}, "bond_angles_degrees": [98.1, 100.9, 108.8, 111.5, 115.9, 121.7], "iao_charge": 1.29, "iao_charge_in_the_clean_stack": 0.93}], "new_bonds_angstrom": {"Ge92–O194": 1.8, "Ge97–O194": 1.71}, "broken_bonds_angstrom": {"Ge92–Ge97": 3.46}, "largest_move_of_a_host_atom_angstrom": {"within 5 Å": 0.91, "beyond": 0.34}, "localised_orbitals": [{"eV": 0.49, "spin": "both", "filling": 1.0, "share_on_the_near_atoms": 0.54, "largest_shares": {"Ge84": 0.17, "Ge92": 0.14, "Ge83": 0.07, "O145": 0.06}}], "included_correction_for_periodic_images_eV": 0.12, "near_atoms_angstrom": {"O192": [-0.36, -0.42, -0.09], "Ge131": [-0.16, -1.13, 1.47], "Ge89": [-0.24, -1.12, -1.75], "O188": [0.26, 0.16, 2.55], "O141": [1.2, -2.22, 1.36], "O182": [-2.71, 1.72, -0.03], "O146": [-1.56, -2.02, 2.06], "Ge86": [-1.16, 0.74, -3.01], "O158": [2.69, 1.98, -0.04], "Ge94": [-2.27, 2.42, -1.62], "Ge83": [1.81, -2.23, -2.58], "O165": [-1.07, 3.6, -1.12], "O148": [1.23, 3.22, 2.03], "Ge115": [2.74, 2.46, 1.63], "Ge127": [-2.97, 2.57, 1.45], "Ge122": [-1.99, -3.56, 1.32], "O134": [4.17, -0.78, 0.94], "Ge92": [2.57, -4.2, -0.89], "O194": [4.07, -3.29, -0.46], "O145": [2.3, -4.74, 0.92], "Ge93": [-5.18, -0.69, -1.55], "Ge97": [5.09, -2.06, 0.13], "O183": [-5.33, -2.95, 1.35], "Ge84": [4.28, -4.75, -2.88]}}, "change of HSE06's formation energy in a cell of twice the area, eV": 0.0, "higher_forms_without_the_electronic_search": {"r²SCAN": [{"eV_higher": 0.8, "net_spin_moment_mu_B": 0, "new_bonds_angstrom": {"Ge89–O194": 1.75, "Ge90–O194": 1.96}, "broken_bonds_angstrom": {"Ge89–Ge96": 3.44}}]}}], "to_add_to_HSE06's_formation_energies_eV": {"with O from amorphous GeO₂ that is in equilibrium with the element Ge": 2.42}, "charges_tried_and_not_held": {"HSE06": {"+1": "a hole lay in the stack's own filled states, wholly or in part", "−1": "an electron lay in the stack's own empty states, wholly or in part"}, "r²SCAN": {"+1": "a hole lay in the stack's own filled states, wholly or in part", "−1": "an electron lay in the stack's own empty states, wholly or in part"}}, "agreement_of_the_functionals": {"formation_energies_of_one_sign": "1 of 2"}, "run_times": ["r²SCAN relaxation in our DFT code, 11 runs (193 to 194 atoms): 119 to 831 s each on 16 vCPUs (AMD EPYC, AMD EPYC 9755, Intel Xeon, Intel Xeon 6975P-C).", "search of the defect's forms with the learned potential PET-MAD, 2 runs (194 atoms): 219 to 261 s each on 16 vCPUs (Intel Xeon).", "r²SCAN single point with a search for lower states in our DFT code, 3 runs (193 to 194 atoms): 159 to 766 s each on 16 vCPUs (AMD EPYC, Intel Xeon).", "r²SCAN rough single points on the proposed forms in our DFT code, 3 runs (194 atoms): 126 to 190 s each on 16 vCPUs (AMD EPYC, Intel Xeon 6975P-C).", "relaxations with a learned potential, and not DFT, 4 runs (194 atoms): 4 to 15 s each on one shared H100.", "r²SCAN relaxation in our DFT code, 5 runs (193 to 194 atoms): 13 to 20 s each on one H100.", "HSE06 relaxation in our DFT code (193 atoms): 317 s on 32 vCPUs (AMD EPYC).", "HSE06 single point with a search for lower states in our DFT code (193 atoms): 48 s on one H200.", "HSE06 relaxation in our DFT code, 7 runs (194 to 387 atoms): 19 to 66 s each on one H100.", "HSE06 single point with a search for lower states in our DFT code, 2 runs (194 atoms): 43 to 44 s each on one H100.", "HISS single point with a search for lower states in our DFT code, 2 runs (194 atoms): 57 to 91 s each on one H100.", "HISS single point with a search for lower states in our DFT code (193 atoms): 60 s on one H200.", "TASK single point with a search for lower states in our DFT code, 2 runs (194 atoms): 13 s each on one H100.", "TASK single point with a search for lower states in our DFT code (193 atoms): 150 s on 16 vCPUs (AMD EPYC).", "HSE06 relaxation in our DFT code (386 atoms): 55 s on one H200."]}